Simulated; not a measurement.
{"film": "amorphous In–Ga–Zn oxide (In:Ga:Zn = 10:1:1)", "defect": "two H in an oxygen vacancy", "series": "Pairs of H in oxygen vacancies in amorphous In–Ga–Zn oxide (In:Ga:Zn = 10:1:1), from site to site", "method": "Plane-wave PAW DFT in our DFT code, at the one k-point (¼, ¼, ¼) and at the film's own fixed lattice. r²SCAN found the structures, with the middle of a smooth cutoff at 330 eV in the searches and then at 540 eV. HSE06, DD-PBE0 and HISS are single points at those structures, at 510 eV. DD-PBE0 has 1/ε∞ = 0.25 of exact exchange, by the film's calculated ε∞, and HISS is a double range-separated hybrid. An even number of electrons was relaxed without spin, and then tested for a lower magnetic state in r²SCAN, but in the hybrids only at saddles with a narrow gap. \"HSE06, relaxed\" is no single point, but has each structure converged again in HSE06. At each charge DFT relaxed starting structures about the site, and for a full shell that stayed there a learned potential proposed more. The lowest form at the site was taken, which needn't be the lowest in the cell. Where hops were searched, it then settled, step by step, into any lower minimum that it reaches with its electrons kept, either over less than 0.2 eV or, if that minimum is no hop away, by a way no higher than its lowest hop. Values are for the settled form unless they say otherwise. At charge 0 only forms with both H on metals were searched, and others may lie lower. At +2, which was searched less widely, the pair is H₂, or one H on metal with a hydroxyl near it. A formation energy has the Fermi level at the conduction edge, counts O from ½O₂ and H from ½H₂ at rest, and has Kumagai and Oba's correction for a charge's images. A level (q/q′) is the Fermi level at which those charges tie. Levels are counted from the same method's conduction edge in the perfect cell, with its atoms at rest, so a negative one is in the gap and a positive one in the band. That edge is at Γ, from a 2×2×2 mesh. Electrons that spread over more than a quarter of the atoms are the band's, and give no value. Atoms' shares and charges, lengths and harmonic wavenumbers are r²SCAN's. A free energy adds the ideal gas and three modes for each atom that comes or goes, and no other change in the film's vibrations or edges. To see whether the glass itself had relaxed, each full shell's form was undone, with any missing O put back in the best of up to 25 holes. A form one hop away wasn't, and may include such a gain. It's the end of one of the lowest few hops, and others may end lower. In, Ga and Zn count as bonded to O within 2.65, 2.35 and 2.5 Å, and to H within 2.45, 2.2 and 2.25. A bond to O is broken or made if it passes that by 0.15 Å on both sides. Coordinates are in Å from the O, the vacant site, the H or the middle of two H.", "film's_making": "The film is modelled by 7 cubic, periodic and stoichiometric cells of 177 atoms, with no surface and no hydrogen of their own. A learned potential cooled each from a melt, at 30 K/ps from 1,900 to 700 K, at no pressure. Most compositions were cooled more slowly, but those like this one then tend to crystallise. 1 more of this film's cells was dropped for beginning to crystallise. r²SCAN relaxed the cells to zero pressure, though a cube keeps a shear stress of about 1 GPa, and aged them: it put a vacancy (neutral, and +2) or a proton at each O, or a hydride beside each metal atom, relaxed, undid that and relaxed again, and kept any form that was over 0.04 eV lower with no O–O or metal–metal bond. A wider search can still find lower ones. A sputtered or ALD film isn't made so, and its structure may differ.", "known_errors": "At 34 sites r²SCAN's search was repeated with twice the effort and another seed. Of their 60 forms, 49 kept their energy within 0.05 eV. Seven came out lower, by up to 0.4 eV (about 30% of r²SCAN's gap), and four higher, by up to 0.75. Forms in five compositions were relaxed again in cells eight times as large, in r²SCAN at the lower cutoff and with no new search. Some bare vacancies then gave their electrons to the band, and fell by 0.4 to 1.5 eV (30% of r²SCAN's gap or more), so the small cell can hold forms that a film wouldn't. They were all three neutral ones whose filled level lay within 0.3 eV of the conduction edge, three of 13 from there to 0.7, and seven of nine at +1 within 0.6, but none of 13 deeper forms. With electrons kept at the defect, 39 levels moved by 0.05 eV (root mean square; 4% of that gap), and 81 formation energies by 0.06, but 20 others, in which more than five atoms move over 0.5 Å, by 0.18 (15%). At the same structures, 16 r²SCAN levels differed in VASP by 0.04 eV, and 40 formation energies by 0.07 (root mean squares; 3 and 5% of the gap). From each method's conduction edge, 29 levels lay on average 0.57 eV higher in r²SCAN than in the RPA with G₀W₀'s edge, and 0.40 higher in HSE06 (19 and 14% of G₀W₀'s gap). DD-PBE0's and HISS's differed from the RPA's by 2 and 5% of it (root mean squares), though their gaps are 17% wider.", "lab_check": "We found no measured thermodynamic level or formation energy of this defect in an amorphous film, so those and their trends with composition are unchecked. HSE06's gap of amorphous InGaZnO₄ is 21% under measured ones, and DD-PBE0's and HISS's are 8 to 9% over.", "cell": {"atoms": "In60 Ga6 Zn6 O105", "side_Å": 13.35, "film's_density_g/cm³": 6.57}, "site": "cell 5, site 176 (In2Ga), an O that was chosen at random, apart from its cell's others", "that_O_in_the_perfect_film": {"its_metals_(and_how_many_O_each_has)": "Ga at 1.84 Å (4 O), In at 2.04 Å (5 O), In at 2.14 Å (6 O)", "Bader_charge_e": -1.32, "electron's_potential_energy_over_the_mean_at_O_eV": -0.19}, "cell's_gap_eV": {"r²SCAN": 0.99, "HSE06": 2.01, "DD-PBE0": 2.7, "HISS": 2.91, "HSE06, relaxed": 2.12}, "calculated_static_permittivity_in_the_correction": 14.6, "charges": [{"charge": "+2", "starting_structures": "31, of which 2 went to another place or bonding", "hydrogen_is": "one H on metal and a hydroxyl", "hydrogen": [{"nearest_O_Å": 2.538, "its_metals": "Ga at 1.68 Å (3 O), In at 1.93 Å (4 O)", "other_H_Å": 3.765, "Bader_charge_e": -0.49}, {"nearest_O_Å": 0.974, "next_O_Å": 2.27, "between_those_O_Å": 3.2, "nearest_O's_metals": "In at 2.14 Å (6 O), In at 2.20 Å (5 O), In at 2.39 Å (6 O)", "other_H_Å": 3.765, "Bader_charge_e": 0.61}], "from_the_chosen_site_Å": 1.85, "film's_change": {"furthest_move": "O by 0.51 Å", "move_over_0.5_Å": "1 O", "bonds_broken": "1 In–O", "bonds_made": "1 In–O"}, "atoms_within_3.5_Å_xyz": "O -1.19 -0.41 1.31; H -0.49 1.81 -0.09; H 0.49 -1.81 0.09; Ga 0.67 1.33 -1.20; O 0.42 -0.35 -1.89; O 2.15 -0.57 1.00; In 0.52 -0.22 2.48; O -0.07 -2.58 -0.12; In -2.16 1.35 0.77; O 2.04 1.98 -0.14; In -0.92 -2.20 -2.05; In -2.15 -2.27 1.01; O -2.78 -1.85 -1.01", "H's_wavenumbers_cm⁻¹": [3594, 1684, 946, 736, 719, 631], "formation_energy_eV": {"r²SCAN": 1.76, "HSE06": 1.86, "DD-PBE0": 2.47, "HISS": 2.82, "HSE06, relaxed": 1.95}, "of_which_the_images'_correction_in_r²SCAN_eV": 0.34, "to_add_for_a_free_energy_eV": {"for its O, against 0.2 bar of O₂": {"100 °C": -0.39}, "for its H, against 0.05 bar of H₂": {"100 °C": 0.75}, "note": "Those two gases can't be in equilibrium together. In H₂, water sets a far lower potential for O, which wasn't calculated."}}, {"charge": "+1", "starting_structures": "2, of which 1 trapped their charge elsewhere in the film and 1 gave electrons to the conduction band", "no_form": "r²SCAN found none here, and the hybrids weren't tried."}, {"charge": "0", "starting_structures": "39", "hydrogen_is": "two H on metals", "hydrogen": [{"nearest_O_Å": 2.61, "its_metals": "In at 1.87 Å (4 O), In at 1.87 Å (5 O)", "other_H_Å": 2.528, "Bader_charge_e": -0.46}, {"nearest_O_Å": 2.524, "its_metals": "In at 1.84 Å (4 O), In at 2.31 Å (5 O)", "other_H_Å": 2.528, "Bader_charge_e": -0.44}], "from_the_chosen_site_Å": 1.07, "film's_change": {"furthest_move": "Ga by 1.10 Å", "move_over_0.5_Å": "1 Ga, 1 O and 1 In", "bonds_broken": "2 In–O", "bonds_made": "2 In–O and 1 Ga–O"}, "atoms_within_3.5_Å_xyz": "H 0.78 0.45 0.89; H -0.78 -0.45 -0.89; In -0.90 -0.37 0.95; O -2.01 1.61 0.78; O 1.56 0.66 -2.31; O -0.26 -2.09 2.05; In -2.76 0.73 -1.07; In 2.13 1.35 1.82; O 1.96 -1.98 -1.47; Ga 2.84 -0.33 -1.36; O -3.01 -1.02 0.17; O 3.32 0.27 0.32; O -1.65 0.07 2.94; In -0.71 3.24 0.74", "H's_wavenumbers_cm⁻¹": [1720, 1340, 864, 747, 574, 466], "formation_energy_eV": {"r²SCAN": 3.99, "HSE06": 3.79, "DD-PBE0": 3.78, "HISS": 3.94, "HSE06, relaxed": 3.76}, "a_lower_form_one_hop_away": {"hop": "from two H on metals to one H on metal and a hydroxyl", "barrier_in_r²SCAN_eV": 1.81, "formation_energy_eV": {"r²SCAN": 3.74, "HSE06": 3.48, "DD-PBE0": 3.49, "HISS": 3.9, "HSE06, relaxed": 3.46}}, "to_add_for_a_free_energy_eV": {"for its O, against 0.2 bar of O₂": {"100 °C": -0.39}, "for its H, against 0.05 bar of H₂": {"100 °C": 0.58}, "note": "Those two gases can't be in equilibrium together. In H₂, water sets a far lower potential for O, which wasn't calculated."}}], "level_(+2/0)_from_the_conduction_edge_eV": {"r²SCAN": 1.11, "HSE06": 0.96, "DD-PBE0": 0.66, "HISS": 0.56, "HSE06, relaxed": 0.9}, "that_level_with_the_lower_forms_one_hop_away_eV": {"r²SCAN": 0.99, "HSE06": 0.81, "DD-PBE0": 0.51, "HISS": 0.54, "HSE06, relaxed": 0.75}, "stable_charge_at_the_conduction_edge,_before_any_hop": {"r²SCAN": "+2", "HSE06": "+2", "DD-PBE0": "+2", "HISS": "+2", "HSE06, relaxed": "+2"}, "those_methods_agree_on_it": true, "formation_energy_of_this_site's_vacancy_with_no_H,_before_any_settling_elsewhere,_by_charge_eV": {"+2": {"r²SCAN": 2.85, "HSE06": 2.9, "DD-PBE0": 3.52, "HISS": 3.98, "HSE06, relaxed": 2.96}, "0": {"r²SCAN": 3.25, "HSE06": 3.02, "DD-PBE0": 3.03, "HISS": 3.4, "HSE06, relaxed": 3.03}}, "energy_of_filling_it_from_H₂,_for_each_H,_with_electrons_at_the_conduction_edge_eV": {"from charge 0 to 0": {"r²SCAN": 0.37, "HSE06": 0.38, "DD-PBE0": 0.38, "HISS": 0.27, "HSE06, relaxed": 0.37}, "from charge +2 to 0": {"r²SCAN": 0.57, "HSE06": 0.44, "DD-PBE0": 0.13, "HISS": -0.02, "HSE06, relaxed": 0.4}}, "note_on_the_runs": "A run of rough relaxations has up to four, with the time of all and the steps of the longest.", "run_times": ["rough r²SCAN relaxations of a search, in our DFT code, 23 runs (177 to 178 atoms): 34 to 367 s each on 8 vCPUs (AMD EPYC, Intel Xeon).", "relaxations with a learned potential, and not DFT, 2 runs (178 atoms): 9 s each on one shared H100.", "r²SCAN relaxation and single point, in our DFT code, 3 runs (177 to 178 atoms): 198 to 296 s each on 8 vCPUs (AMD EPYC, Intel Xeon).", "single points in HSE06, DD-PBE0, HISS, with the search for lower states, in our DFT code, 3 runs (177 to 178 atoms): 39 to 51 s each on one H200.", "HSE06 relaxation and single point, in our DFT code, 3 runs (177 to 178 atoms): 22 to 36 s each on one H200.", "r²SCAN force constants by finite differences, in our DFT code, 3 runs (177 to 178 atoms): 199 to 529 s each on 8 vCPUs (AMD EPYC).", "the molecule O₂ in each method, in our DFT code (2 atoms): 82 s on one H200.", "the molecule H₂ in each method, in our DFT code (2 atoms): 65 s on one H200.", "r²SCAN relaxation and single point, in our DFT code (177 atoms): 12 s on one H200.", "single points in r²SCAN, HSE06, DD-PBE0, HISS, with the search for lower states, in our DFT code (177 atoms): 136 s on one H200.", "single points in HSE06, with the search for lower states, in our DFT code (177 atoms): 42 s on one H200."]}